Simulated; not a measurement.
{"formula": "Cs2PbBr3Cl", "space_group": "Immm", "property": "refractive index and optical absorption", "method": {"name": "r²SCAN+rVV10 by independent particles, moved to HSE06's gap, without excitons, local fields, phonons or spin–orbit coupling", "program": "dft", "known_error": "In our tests on 54 crystals with direct gaps over 1.2 eV, it missed the refractive index measured below the gap by 3% on average, while Abbe numbers were about a quarter too high, and absorption near the edge was often only half the measured."}, "notes": ["If p, d or f levels of Pb form a band edge, spin–orbit coupling mixes them, which can shrink the spread between polarisations.", "The onsets share the error of HSE06's gap. In our tests on ten halides of Tl or Pb, HSE06 without spin–orbit coupling missed the measured gap by 0.3 eV on average, either way.", "If this is a halide perovskite, its gap with the coupling is far too narrow: in our tests by 0.5 eV with germanium, and in static cubic cells by 1.1 to 2.1 with tin and 1.5 with lead.", "Coordinates of k are in the reciprocal axes of the conventional cell.", "The remaining notes are on the crystal's structure and ground state.", "Without spin–orbit coupling, the gap in r²SCAN+rVV10 of a halide of Tl or Pb is typically about 10% too narrow.", "With spin–orbit coupling a gap in r²SCAN+rVV10 is usually too narrow, so it needn't be nearer the real one than the gap without."], "caution": "Some of these results are doubtful; see the notes after them.", "values": {"refractive_index_at_long_wavelengths": 1.86, "electronic_permittivity": 3.48, "refractive_index_at_589_nm": 1.96, "refractive_index_at_589_nm_by_polarisation": {"along a": 1.91, "along b": 2.05, "along c": 1.91}, "birefringence_at_long_wavelengths": 0.089, "birefringence_at_589_nm": 0.142, "abbe_number": 10, "onset_of_direct_absorption_at_1_per_μm_eV": 2.9, "onset_above_band_gap_eV": 0.0, "onset_of_direct_absorption_at_10_per_μm_eV": 3.72, "direct_absorption_at_589_nm_per_μm": 0, "efficiency_of_an_ideal_solar_cell_0.5_μm_thick_by_direct_absorption_percent": 5.8}, "structure": {"cell": {"a": 5.609, "b": 5.822, "c": 18.017}, "sites": [["Cs", "4i", 0, 0, 0.362], ["Pb", "2a", 0, 0, 0], ["Br", "2d", 0.5, 0, 0.5], ["Br", "4i", 0, 0, 0.1663], ["Cl", "2b", 0, 0.5, 0.5]], "relaxed_in": "r²SCAN+rVV10", "starting_structure": "a calculated one from the Alexandria database"}, "ground_state": {"method": "r²SCAN+rVV10", "program": "dft", "energy_above_hull_meV_per_atom": 27, "magnetic_order": "none"}, "notes_on_the_results": {"notes": ["Every transition is moved up by 0.34 eV, which makes the least direct gap 2.90 eV, as in HSE06. That is also its band gap.", "The transition across r²SCAN+rVV10's least direct gap, at the zone-boundary point k = (0.5, 0.5, 0), is allowed: its Kane energy 2|p|²/m is 4.49 eV, as a mean over polarisations (0.37 along a, 13 along b and 0.00 along c).", "Some polarisation reaches 1 per μm at 2.90 eV, and at 4.01 eV all of them do, a spread of 1.11 eV. By axis, it is first reached at 3.10 eV along a, 2.90 eV along b and 4.01 eV along c.", "Up to 10 eV, the mean ε₂, smoothed by 0.1 eV, has peaks of 1.6 at 4.1 eV, 4.4 at 5.6 eV, 2.5 at 7.5 eV and 3.0 at 8.5 eV.", "Sunlight (AM1.5G) offers 2.4 mA/cm² above the band gap of 2.90 eV, of which a film 500 nm thick on a mirror, with no reflection at its front, absorbs 2.4. With only the radiative loss of a perfect absorber with that gap, a film's efficiency would be 5.8%.", "Spin–orbit coupling, which is left out, narrows the least direct gap by 0.84 eV, and may move the onsets by as much. The absorption at 589 nm could then be much stronger. The Abbe number would be lower, with the edge so near to blue light. A solar cell's efficiency could be far from this one."]}, "run_times": {"this_property": ["HSE06 single point with band energies (7 atoms, 32 k-points, bands at 1 k-point): 13 s on 16 vCPUs (Intel Xeon).", "r²SCAN+rVV10 single point with independent-particle optics (7 atoms, 64 k-points, 80 bands, k·p interpolation between the k-points): 90 s on 4 vCPUs (Intel Xeon).", "r²SCAN+rVV10 single point with independent-particle optics (7 atoms, 64 k-points, 1 k-point for the optics, 20 empty bands): 52 s on 4 vCPUs (Intel Xeon).", "Together these used 13 vCPU-minutes."]}}